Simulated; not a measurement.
{"formula": "SrCa4Cu2N4", "space_group": "P4/ncc", "property": "spin–orbit splittings at the band edges", "method": {"name": "r²SCAN with spin–orbit coupling", "program": "dft", "known_error": "In our tests on 11 semiconductors with no atom heavier than tellurium, r²SCAN's split-off energies were typically 5% under the measured ones (in Carrier and Wei, arXiv:cond-mat/0403409), while its gaps are usually too narrow, and its spin splittings have had only one test against measurement (Sakano et al., arXiv:1205.3005)."}, "notes": ["The bands, and so the gap, were made self-consistent with spin–orbit coupling, with no atom moved.", "The crystal has an inversion, which with time reversal keeps every level twofold, so no band's spins are split.", "Coordinates of k are in the reciprocal axes of the conventional cell."], "caution": "The crystal's structure or ground state is in some doubt; see the notes after the results.", "values": {"r²SCAN_gap_without_the_coupling_eV": 0.47, "r²SCAN_gap_with_the_coupling_eV": 0.47, "valence_top_at": "near k = (0.37, 0, 0)", "conduction_bottom_at": "Γ", "valence_spin_splitting_meV": 0, "valence_spin_splitting_coefficient_α_eV_Å": 0, "conduction_spin_splitting_meV": 0, "conduction_spin_splitting_coefficient_α_eV_Å": 0}, "structure": {"origin_choice": 2, "cell": {"a": 8.096, "c": 12.375}, "sites": [["Sr", "4c", 0.25, 0.25, 0.1468], ["Ca", "16g", 0.0809, 0.6321, 0.0888], ["Cu", "8f", 0.094, 0.906, 0.25], ["N", "16g", 0.0606, 0.6306, 0.8956]], "relaxed_in": "r²SCAN", "starting_structure": "a guess, made by putting other elements into another crystal's structure, and relaxing or resizing it with learned potentials"}, "ground_state": {"method": "r²SCAN", "program": "dft", "energy_above_hull_meV_per_atom": 0, "magnetic_order": "none"}, "notes_on_the_results": {"notes": ["Without the coupling, neither edge is a threefold level that lies clear of the other bands, so no split-off energy is given.", "The remaining notes are on the crystal's structure and ground state.", "In r²SCAN, a gap as narrow as this crystal's is often half the real one, or less."]}, "run_times": {"this_property": ["r²SCAN+SOC single point with band energies (44 atoms, 36 k-points, with a search for the band edges over many further k-points): 88 s on 16 vCPUs (AMD EPYC)."]}}